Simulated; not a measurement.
{"formula": "FeSe2", "space_group": "Pa-3", "property": "point defect", "of": {"defect": "F on Se's site"}, "method": {"name": "HSE06 supercell at one k-point, with the atoms held where r²SCAN left them after a search in PBEsol, and corrected for its size", "program": "VASP 6.6.1, with our DFT code for the band gap and the permittivities, our DFT code for the step to the valence-band top, and pydefect 0.10.1 for the correction", "known_error": "Twenty donors' levels were 0.13 eV from measured ones on average, but the eight deeper than 0.1 eV were 0.3 off and the worst 1.2. Any check of this hybrid's levels against measurement, here or in the notes, used r²SCAN's step from the supercell's highest filled level to the valence-band top. None was repeated with the hybrid's own step, which is used here. That step is calculated in our DFT code, and is taken to be the same in VASP."}, "notes": ["Charges from +1 to −1 were calculated, in a supercell of 48 atoms whose images lie 10.0 Å apart. There, at one mean-value k-point, away from Γ, VASP relaxed eleven defect structures with PBEsol, and then, with r²SCAN, the best at each charge that the defect held. A relaxation stops, often at its first step in the second functional, once it is predicted to gain under 4 meV more in the first or 8 meV in the second, and that gain is counted. One that runs out of steps may have up to 50 meV left. The size correction (after Kumagai and Oba) uses a static permittivity of 21, from our DFT code's perturbation theory with r²SCAN. That functional gives this crystal a direct gap of only 0.47 eV, so the permittivity is a rough one, from a coarse k-mesh that avoids the points of high symmetry.", "Only the nearest neighbours are listed, so longer bonds may be left out.", "HSE06 may make the gap of a non-magnetic compound of Fe far too wide, as it does pyrite's by over 1 eV, so levels may lie nearer one edge or both than is given.", "The remaining notes are on the crystal's structure and ground state.", "A real form can lie above another if it is made at high pressure or temperature. DFT can also misrank two forms, as r²SCAN puts rutile above anatase, and hcp Co above bcc."], "caution": "Some of these results are doubtful; see the notes after them.", "structure": {"cell": {"a": 5.771}, "sites": [["Fe", "4a", 0, 0, 0], ["Se", "8c", 0.3775, 0.3775, 0.3775]], "relaxed_in": "r²SCAN", "starting_structure": "a calculated one from the Materials Project"}, "values": {"host_band_gap_eV": 1.58, "stable_charges": [1, 0], "transition_levels": [{"charges": "+1/0", "above_valence_band_eV": 0.61, "below_conduction_band_eV": 0.97}]}, "ground_state": {"method": "r²SCAN", "program": "our DFT code", "energy_above_hull_meV_per_atom": 52, "magnetic_order": "none"}, "notes_on_the_results": {"notes": ["VASP then ran HSE06 on three of the defect's structures and on the perfect cell, with the atoms held. Those are the states that were stable in r²SCAN or might become so, and the hybrid hasn't tested any other charge. The valence-band top is the perfect cell's highest level, moved by HSE06's own step from its k-point to the true top, and the gap of 1.6 eV is HSE06's by our DFT code. The step from the perfect cell's highest filled level to the valence-band top is 0.13 eV, by two HSE06 runs in our DFT code on r²SCAN's structures: the perfect supercell at its one k-point, and the crystal's own cell on a k-mesh. Having only one k-point shifts that level, usually downwards through the exact exchange, and counting the step from it cancels that error.", "As the Fermi level rises through the gap, the defect's charge goes from +1 to 0. (+1/0) lies 0.61 eV above the valence-band top and 0.97 eV below the conduction-band bottom. No negative state was found to be stable in the gap (though the crossing (0/−1) lies only 0.44 eV inside the conduction band).", "Counting from the valence-band top, the study from r²SCAN's energies, in the same gap, has (+1/0) at 1.23 eV.", "At a charge of +1, it has 3 Fe at 2.36 to 2.44 Å and 1 Se at 2.65 Å, where Se had 3 Fe at 2.40 Å and 1 Se at 2.45 Å. At a charge of 0, with one unpaired electron and 40% of the atoms' spin on one Se and one Fe, it has 3 Fe at 2.23 to 2.53 Å, where Se had 3 Fe at 2.40 Å and 1 Se at 2.45 Å (of which 1 Se is now 2.75 Å away), and lies 0.3 Å off the site.", "At a charge of 0, HSE06 leaves a force of 0.7 eV/Å, net of any in the perfect cell, on an atom, so that state might gain up to some tenths of an eV by relaxing.", "The remaining notes are on the crystal's structure and ground state.", "Another structure of this formula, a measured one (COD 9017436) in space group Pnnm, lies 31 meV per atom below the crystal.", "In r²SCAN, a gap as narrow as this crystal's is often half the real one, or less."]}, "run_times": {"this_property": ["Our DFT code, r²SCAN single point (12 atoms, 54 k-points): 8 s on 4 vCPUs (Intel Xeon).", "Our DFT code, HSE06 single point with band energies (12 atoms, 5×5×5 k-mesh, bands at 1 k-point): 2.2 min on 16 vCPUs (Intel Xeon).", "Our DFT code, r²SCAN single point with band energies (12 atoms, 5×5×5 k-mesh, bands at 4 k-points): 4 s on 4 vCPUs (AMD EPYC).", "Our DFT code, r²SCAN DFPT permittivity and Born charges with their ground state (12 atoms, 54 k-points): 4.0 min on 4 vCPUs (AMD EPYC).", "Our DFT code, r²SCAN DFPT Γ-point phonons with their ground state (12 atoms, 54 k-points): 12 min on 16 vCPUs (Intel Xeon).", "pydefect, finite-size charge corrections, 13 runs: 1 to 3 s each on 4 vCPUs (AMD EPYC), summing to 25 s.", "Our DFT code, HSE06 single point of the perfect supercell for the step to the valence-band top (48 atoms, 1 k-point): 37 s on 16 vCPUs (Intel Xeon).", "Our DFT code, HSE06 single point with band edges for the step to the valence-band top (12 atoms, 125 k-points): 36 s on 16 vCPUs (Intel Xeon).", "Its runs, timed or not, include those on the perfect crystal, and the semilocal search for the defect's structures."]}}